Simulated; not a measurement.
{"formula": "Li4FeSbTe2O12", "space_group": "P1", "property": "refractive index and optical absorption", "method": {"name": "r²SCAN+U by independent particles, moved to HSE06's gap, without excitons, local fields, phonons or spin–orbit coupling", "program": "dft", "known_error": "We have no test on magnets, and in our tests on 54 other crystals with direct gaps over 1.2 eV, it missed the refractive index measured below the gap by 3% on average."}, "notes": ["In a magnet one shift for all transitions is crude, and those within an ion's own shell, which colour many such crystals, are missing. If p, d or f levels of Sb and Te form a band edge, spin–orbit coupling mixes them, which can brighten a weak or forbidden transition, though not one that parity forbids, and can shrink the spread between polarisations.", "The onsets share the error of HSE06's gap. In our tests on 44 magnetic insulators of 3d metals, HSE06 missed the measured gap, mostly an edge of absorption, by 0.7 eV on average, and was usually too wide.", "The remaining notes are on the crystal's structure and ground state.", "In our tests on oxides, the gap in r²SCAN with a U missed measured ones by 0.5 eV on average, and was about as often too wide as too narrow.", "r²SCAN+U can choose the wrong magnetic order, or give one to a crystal that really has none."], "values": {"refractive_index_at_long_wavelengths": 1.99, "electronic_permittivity": 3.94, "refractive_index_at_589_nm": 2.04, "refractive_index_at_589_nm_by_polarisation": {"at 33° from c": 2.03, "at 26° from a": 2.04, "at 27° from b": 2.06}, "birefringence_at_long_wavelengths": 0.02, "birefringence_at_589_nm": 0.029, "abbe_number": 23, "onset_of_direct_absorption_at_1_per_μm_eV": 3.85, "onset_above_band_gap_eV": 0.46, "onset_of_direct_absorption_at_10_per_μm_eV": 4.1, "direct_absorption_at_589_nm_per_μm": 0, "efficiency_of_an_ideal_solar_cell_0.5_μm_thick_by_direct_absorption_percent": 0.3}, "structure": {"cell": {"a": 5.086, "b": 5.362, "c": 7.401, "alpha": 85.91, "beta": 89.95, "gamma": 89.9}, "sites": [["Li", "1a", 0, 0, 0], ["Li", "1a", 0.0059, 0.0192, 0.5403], ["Li", "1a", 0.5015, 0.463, 0.9932], ["Li", "1a", 0.5078, 0.4831, 0.5358], ["Fe", "1a", 0.0044, 0.4387, 0.736], ["Sb", "1a", 0.5036, 0.92, 0.236], ["Te", "1a", 0.0046, 0.4215, 0.2342], ["Te", "1a", 0.5028, 0.9237, 0.7331], ["O", "1a", 0.1291, 0.3975, 0.9949], ["O", "1a", 0.1772, 0.0971, 0.2961], ["O", "1a", 0.2055, 0.7378, 0.6609], ["O", "1a", 0.3132, 0.2195, 0.6669], ["O", "1a", 0.3261, 0.5911, 0.2958], ["O", "1a", 0.3705, 0.9033, 0.984], ["O", "1a", 0.6414, 0.9052, 0.4822], ["O", "1a", 0.6721, 0.6068, 0.7826], ["O", "1a", 0.7001, 0.2263, 0.1541], ["O", "1a", 0.8132, 0.0964, 0.7837], ["O", "1a", 0.8166, 0.7251, 0.1554], ["O", "1a", 0.8761, 0.4038, 0.4708]], "relaxed_in": "r²SCAN+U (U = 2.5 eV on Fe)", "starting_structure": "a calculated one from the Materials Project"}, "ground_state": {"method": "r²SCAN+U", "program": "dft", "energy_above_hull_meV_per_atom": 23, "magnetic_order": "antiferromagnetic"}, "notes_on_the_results": {"notes": ["Every transition is moved up by 0.98 eV, which makes the least direct gap 3.40 eV, as in HSE06. That is also its band gap, to within 0.02 eV. The calculated cell, of 40 atoms, is nearly 4 copies of a smaller one, whose bands it folds together, so the least direct gap here may be an indirect gap of that smaller cell.", "The transition across r²SCAN+U's least direct gap is forbidden or nearly so: its Kane energy 2|p|²/m is under 0.01 eV. No transition at that point up to 3.0 eV higher has a mean Kane energy of 1 eV.", "Direct absorption that is under 1 per μm, but can still matter in a thick piece, begins at the least direct gap of 3.40 eV.", "Some polarisation reaches 1 per μm at 3.82 eV, and at 3.91 eV all of them do, a spread of 0.09 eV. The first polarisation lies at 47° from b and the last at 49° from a, 79° apart.", "Up to 10 eV, the mean ε₂, smoothed by 0.1 eV, has a peak of 2.8 at 5.4 eV."]}, "run_times": {"this_property": ["HSE06 single point (40 atoms, 16 k-points, spin-polarised): 2.8 min on 16 vCPUs (Intel Xeon).", "r²SCAN+U single point with independent-particle optics (40 atoms, 96 k-points, 48-point k-mesh for the optics, 255 bands, k·p interpolation between the k-points, spin-polarised): 98 s on 16 vCPUs (AMD EPYC).", "r²SCAN+U single point with independent-particle optics (40 atoms, 96 k-points, 1 k-point for the optics, 63 empty bands, spin-polarised): 3.1 min on 16 vCPUs (Intel Xeon).", "Together these used 2.0 vCPU-hours."]}}